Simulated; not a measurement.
{"formula": "TlFe2Cl8", "space_group": "C2/m", "property": "electric field gradients and quadrupole couplings", "method": {"name": "r²SCAN+U+rVV10 (U = 2.5 eV on Fe)", "program": "dft", "known_error": "In our tests on 74 crystals, none a known magnet or with a U, 83 quadrupole couplings lay typically 10% from the measured ones, but small ones can be far off, and in four salts with nearly degenerate d orbitals Fe's Mössbauer splittings were mostly 1.6 to 3 times too large."}, "notes": ["The gradients are for atoms at rest. Vzz is the tensor's principal value of largest size. A coupling is the size of eQVzz/h, for the isotope's tabulated quadrupole moment Q (Stone, IAEA, INDC(NDS)-0833, 2021). A site's number counts its element's sites in the structure's order.", "Spin–orbit coupling is left out, which can move the gradients at and beside Tl. In our tests it moved some heavy elements' by next to nothing, and Bi's in Bi₂Se₃ by over half.", "We haven't compared a gradient at Tl with measurement, so the known error doesn't cover it.", "The gradients are those of the magnetic state, whose order, uneven filling of the orbitals or slight distortion can give a site a gradient or an asymmetry that the structure's symmetry forbids. Where it makes a site's atoms differ, the largest is given. An NQR line leaves out the hyperfine field of that order, which would split it.", "The remaining notes are on the crystal's structure and ground state.", "In our tests on five chlorides and bromides, the gap in r²SCAN with a U was up to 1.5 eV too narrow.", "r²SCAN+U+rVV10 can choose the wrong magnetic order, or give one to a crystal that really has none."], "caution": "Some of these results are doubtful; see the notes after them.", "values": {"sites": {"Tl": {"Vzz_1e21_V_per_m2": 8.19, "asymmetry": 0.86}, "Fe": {"Vzz_1e21_V_per_m2": -4.89, "asymmetry": 0.19}, "Cl1": {"Vzz_1e21_V_per_m2": 13.4, "asymmetry": 0.37, "Vzz_axis": "at 22° to its shortest bond (to Fe)", "isotope": "35Cl", "quadrupole_coupling_size_MHz": 26.4, "highest_NQR_line_MHz": 13.5}, "Cl2": {"Vzz_1e21_V_per_m2": 10.3, "asymmetry": 0.05, "Vzz_axis": "towards a neighbouring Fe", "isotope": "35Cl", "quadrupole_coupling_size_MHz": 20.3, "highest_NQR_line_MHz": 10.2}, "Cl3": {"Vzz_1e21_V_per_m2": -9.93, "asymmetry": 0.68, "Vzz_axis": "at 89° to its shortest bond (to Fe)", "isotope": "35Cl", "quadrupole_coupling_size_MHz": 19.6, "highest_NQR_line_MHz": 10.5}}}, "structure": {"cell": {"a": 12.76, "b": 7.397, "c": 6.576, "beta": 101.14}, "sites": [["Tl", "2a", 0, 0, 0], ["Fe", "4i", 0.1985, 0, 0.6612], ["Cl", "4i", 0.1781, 0, 0.3167], ["Cl", "4i", 0.369, 0, 0.7732], ["Cl", "8j", 0.1108, 0.2295, 0.7713]], "relaxed_in": "r²SCAN+U+rVV10 (U = 2.5 eV on Fe)", "starting_structure": "a calculated one from the Alexandria database"}, "ground_state": {"method": "r²SCAN+U+rVV10", "program": "dft", "energy_above_hull_meV_per_atom": 87, "magnetic_order": "antiferromagnetic"}, "notes_on_the_results": {"notes": ["By Löwdin's projections, Cl1's p orbital along the axis of Vzz holds 1.68 electrons, and the two across it 1.89 each on average; Cl2's p orbital along the axis of Vzz holds 1.72 electrons, and the two across it 1.89 each on average; Cl3's p orbital along the axis of Vzz holds 1.92 electrons, and the two across it 1.75 each on average. These counts move charge from anions to cations, so they compare only between sites with like neighbours, and to about 0.03 electron. In our tests such counts followed large changes of a gradient, but not always those of about 10%.", "Where the asymmetry is near 1, Vzz's sign and axis say little."]}, "run_times": {"this_property": ["r²SCAN+U+rVV10 single point with electric field gradients (22 atoms, 72 k-points, spin-polarised): 54 s on 16 vCPUs (Intel Xeon).", "r²SCAN+U+rVV10 single point (22 atoms, 72 k-points, spin-polarised): 36 s on 16 vCPUs (AMD EPYC).", "Together these used 24 vCPU-minutes."]}}